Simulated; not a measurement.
{"formula": "Rb4NaCe3O8", "space_group": "R-3m", "property": "band gap", "method": {"name": "HSE06, without phonons or spin–orbit coupling", "program": "dft", "known_error": "We have no test on such magnets, and in our tests on 44 magnetic insulators of 3d metals HSE06 missed the measured gap by 0.7 eV on average."}, "notes": ["Whether the gap is direct is left open, since the calculated cell is nearly 4 copies of a smaller one, whose bands it folds together.", "The remaining notes are on the crystal's structure and ground state.", "r²SCAN+U can choose the wrong magnetic order, or give one to a crystal that really has none."], "caution": "Some of these results are doubtful; see the notes after them.", "values": {"band_gap_eV": 0.39, "gap_type": null, "least_direct_gap_eV": null, "sizes_of_the_largest_moments_within_atomic_spheres_μB": {"Ce": 0.81}}, "structure": {"cell": {"a": 7.186, "c": 19.448}, "sites": [["Rb", "3a", 0, 0, 0], ["Rb", "9e", 0.5, 0, 0], ["Na", "3b", 0, 0, 0.5], ["Ce", "9d", 0.5, 0, 0.5], ["O", "6c", 0, 0, 0.2284], ["O", "18h", 0.1519, 0.8481, 0.1076]], "relaxed_in": "r²SCAN+U (U = 1 eV on Ce)", "starting_structure": "a calculated one from the Alexandria database"}, "ground_state": {"method": "r²SCAN+U", "program": "dft", "energy_above_hull_meV_per_atom": 12, "band_gap_eV": 0.0, "magnetic_order": "ferromagnetic", "kind_of_order_is_decided_in_this_method": false}, "notes_on_the_results": {"notes": ["HSE06's state is the lower of two that were found with the d or f orbitals filled differently, by 5 meV per atom.", "The remaining notes are on the crystal's structure and ground state.", "The magnetic order is undecided, since the lowest states are too close to rank with confidence.", "The ground state's Fermi level lies less than 0.1 eV above a gap of about 2.2 eV, with 1 electron between them for every 16 atoms, and about 0.1 eV below a gap of about 0.7 eV, with 2 holes between them for every 16 atoms.", "The crystal comes out as a metal with its U, which suits insulators: a U favours moments, and an order of charges or orbitals that would open a gap can be missed."]}, "run_times": {"this_property": ["HSE06 single point with band energies (16 atoms, 4×4×4 k-mesh, bands at 1 k-point, spin-polarised): 3.6 min on 16 vCPUs (Intel Xeon).", "HSE06 single point with band energies, 2 runs (16 atoms, 4×4×4 k-mesh, spin-polarised): 6.0 min (bands at 1 k-point) and 12 min (bands at 7 k-points) on 32 vCPUs.", "PBEsol+U single point, 2 runs (16 atoms, 2×2×2 k-mesh, spin-polarised): 15 to 17 s each on 4 vCPUs (AMD EPYC).", "PBEsol+U search for the lowest filling of the orbitals (16 atoms, 2×2×2 k-mesh, spin-polarised, light settings): 3.7 min on 4 vCPUs (AMD EPYC).", "Together these used 11 vCPU-hours."]}}